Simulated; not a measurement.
{"formula": "PbO", "space_group": "Pbcm", "property": "point defect", "of": {"defect": "C on O's site"}, "method": {"name": "r²SCAN+rVV10 supercell at one k-point, searched from several starting structures in PBEsol, corrected for its size, and set against HSE06's band edges", "program": "VASP 6.6.1, with our DFT code for the band edges and the permittivity, and pydefect 0.10.1 for the correction", "known_error": "Twenty-four acceptors' levels were 0.26 eV from measured ones on average, and mostly too deep; formation energies were 0.5 eV off for Schottky and Frenkel pairs, nearly all in halides, and a like calculation of neutral oxygen vacancies was 0.8 eV off."}, "notes": ["Charges from +4 to −2 were calculated, in a supercell of 64 atoms whose images lie 11.1 Å apart. There, at one mean-value k-point, away from Γ, VASP relaxed 22 defect structures with PBEsol, and then, with r²SCAN+rVV10, the best at each charge that the defect held. A relaxation stops, often at its first step in the second functional, once it is predicted to gain under 4 meV more in the first or 8 meV in the second, and that gain is counted. One that runs out of steps may have up to 50 meV left. The size correction (after Kumagai and Oba) uses a static permittivity of 9 to over 200 by axis.", "The remaining notes are on the crystal's structure and ground state.", "The gap in r²SCAN+rVV10 is typically 20 to 30% too narrow, by our tests.", "With spin–orbit coupling a gap in r²SCAN+rVV10 is usually too narrow, so it needn't be nearer the real one than the gap without."], "caution": "Some of these results are doubtful; see the notes after them.", "values": {"host_band_gap_eV": 2.96, "stable_charges": null, "transition_levels": [{"charges": "+4/+3", "above_valence_band_eV": 0.57, "below_conduction_band_eV": 2.38}, {"charges": "+3/0", "above_valence_band_eV": null, "below_conduction_band_eV": null}, {"charges": "0/-1", "above_valence_band_eV": null, "below_conduction_band_eV": null}, {"charges": "-1/-2", "above_valence_band_eV": 2.03, "below_conduction_band_eV": 0.93}], "formation_energy_with_fermi_level_at_valence_band_top_eV": {"+4": -1.9, "+3": -1.32, "+2": 0.89, "+1": 2.77, "0": null, "-1": 6.66, "-2": 8.69}, "formation_energy_with_fermi_level_in_mid_gap_eV": 3.11, "growth_for_these_energies": {"favours_the_defect": "most", "chemical_potentials_from_elements_at_0_K_eV": {"C": -0.18, "O": -2.53}, "in_equilibrium_with": ["elemental Pb", "solid Pb₂O(CO₃) from the Materials Project"]}, "unpaired_electrons": {"+4": 0, "+3": 1, "0": 0, "-1": 1, "-2": 0}}, "structure": {"cell": {"a": 5.93, "b": 5.509, "c": 4.706}, "sites": [["Pb", "4d", 0.2298, 0.0109, 0.25], ["O", "4d", 0.1329, 0.407, 0.25]], "relaxed_in": "r²SCAN+rVV10", "starting_structure": "a measured one from the Crystallography Open Database"}, "ground_state": {"method": "r²SCAN+rVV10", "program": "our DFT code", "energy_above_hull_meV_per_atom": 0, "magnetic_order": "none"}, "notes_on_the_results": {"notes": ["Aligned by the mean electrostatic potential, HSE06's valence-band top lies 0.39 eV below r²SCAN+rVV10's, and its conduction-band bottom 0.15 eV above r²SCAN+rVV10's, whose gap is 2.42 eV with the supercell's settings. These values leave out spin–orbit coupling, which narrows the ground state's gap by 0.12 eV. Unless it is said below, a deep level stays put while those edges move, so its depth changes by that edge's shift.", "At a charge of −2, it has 4 Pb at 2.29 to 2.34 Å, where O had 4 Pb at 2.23 to 2.46 Å. At a charge of −1, with one unpaired electron and 54% of the atoms' spin on one C, it has 4 Pb at 2.31 to 2.40 Å, where O had 4 Pb at 2.23 to 2.46 Å. At a charge of +3, with one unpaired electron and 68% of the atoms' spin on two Pb, one C and two O, it has 2 O at 1.31 Å and 1 Pb at 2.33 Å, where O had 4 Pb at 2.23 to 2.46 Å (of which 3 Pb are now 2.64 to 4.58 Å away), and lies 2.0 Å off the site, and one Pb atom has moved 1.0 Å away from the defect's site. At a charge of +4, it has 1 O at 1.15 Å, where O had 4 Pb at 2.23 to 2.46 Å (of which 4 Pb are now 2.75 to 3.80 Å away), and lies 1.4 Å off the site, and 2 Pb atoms have moved 0.8 to 0.9 Å away from the defect's site.", "At a charge of 0 it or the atoms near it can rearrange, but the best such structure that was found misses being stable by 0.25 eV where it comes nearest: it has 1 O at 1.38 Å and 2 Pb at 2.28 Å, where O had 4 Pb at 2.23 to 2.46 Å (of which 2 Pb are now 2.49 to 3.90 Å away), and lies 1.4 Å off the site.", "The following capture's numbers are only for information, and aren't settled, since the energy of one of its two charges isn't. At a charge of −1 the defect can capture a hole from the valence-band top, which frees 1.75 eV. The atoms then move, by 16.6 amu^½ Å in mass-weighted distance, and give 1.02 eV to phonons, so the emission peaks at 0.73 eV. Of that relaxation, 0.23 eV is the correction for the cell's size, mostly for the ions' polarisation beyond it. The motion and its forces are only those within the cell. By the forces that set off that motion, the phonons' mean energy is 15 meV, and so the Huang–Rhys factor is 68. That makes the band 0.29 eV wide at half its height in the cold, and 0.55 eV at 300 K. The two states' parabolas cross 0.13 eV up, which is the classical barrier to capture without light. Any error in HSE06's gap passes into these energies. This capture is at the level (0/−1), 1.75 eV above the valence-band top and 1.21 eV below the conduction-band bottom. That isn't among the levels above, since the state at a charge of 0 misses being stable by 0.25 eV where it comes nearest. In that state, it has 1 O at 1.38 Å and 2 Pb at 2.28 Å, where O had 4 Pb at 2.23 to 2.46 Å (of which 2 Pb are now 2.49 to 3.90 Å away), and lies 1.4 Å off the site.", "The closed shell at a charge of 0 came out unstable beside a stable open one, from whose structure it wasn't started. So a lower form or spin of it may have been missed, and its energy and levels aren't settled.", "These numbers aren't settled, and are only for information. The charges that came out stable are +4, +3, −1 and −2. With the Fermi level at the valence-band top, the formation energy came out at 4.91 eV at a charge of 0. Counted from the valence-band top, the runs put the level (+3/−1) at 2.00 eV.", "O₂ is taken as no richer than at 1000 K and 1 bar, and all else is at 0 K. With the Fermi level less than 0.47 eV above the valence-band top its energy is below zero, so it would form until it had pushed the Fermi level back.", "No charge more positive than +4 was calculated, though it may reach one, so a level may be missing, and the formation energy too high. At a charge of +3 it has moved so far that it is really an interstitial beside a vacancy. Only the nearest neighbours are listed, so longer bonds may be left out. In such a compound of Pb, HSE06's gap may be too wide as well as too narrow, and the levels' depths err with it. The edges' error also passes into the formation energies of charged states, and of those with a shallow or localised carrier."]}, "run_times": {"this_property": ["Our DFT code, r²SCAN single point, 2 runs (8 atoms): 4 s (240 k-points) and 5 s (72 k-points) on 4 vCPUs (AMD EPYC 9R45).", "Our DFT code, r²SCAN single point with band energies, 5 runs (8 atoms): from 4 s (72 k-points, bands at 15 k-points) to 12 s (72 k-points, bands at 49 k-points) on 4 vCPUs, summing to 36 s.", "Our DFT code, HSE06 single point with band energies (8 atoms, 64 k-points, bands at 5 k-points): 53 s on 16 vCPUs (AMD EPYC).", "Our DFT code, r²SCAN DFPT Γ-point phonons, permittivity and Born charges with their ground state (8 atoms, 96 k-points, further k-points of its own for the field's response): 20 s on 16 vCPUs (AMD EPYC).", "Our DFT code, r²SCAN DFPT Γ-point phonons with their ground state (8 atoms, 384 k-points): 33 s on 16 vCPUs (AMD EPYC).", "pydefect, finite-size charge corrections, 25 runs: 3 to 5 s each on 4 vCPUs, summing to 88 s.", "Its runs, timed or not, include those on the perfect crystal, and any on an element, but not those behind its hull of competing phases."]}}